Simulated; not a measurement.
{"series": "Binding of C₃H₄N₂, to give M(I) with 1 × imidazole, at a net charge of +1", "what_changes": "the element M", "about": "These values are gathered from the members' own records, and the series may have further members that aren't given here. A pair of members is compared in the methods that have both. The methods disagree on it if two put it in opposite orders, each by more than any stated margin, and it's otherwise too close to tell if one is within that margin. Signs are counted likewise. A percentage is null where the mean size is within the margin. Agreement between methods doesn't show that they're right.", "quantities": [{"quantity": "log₁₀ K of binding, with 12 outer waters", "methods_and_checks": ["Single points in def2-TZVPD and SMD water, with any CCSD(T) in a local approximation (DLPNO) and near its basis limit, on B3LYP-D4's structures and vibrations of the lowest forms that a learned potential proposed, at 25 °C. Any CCSD(T) has ωB97M-V's outer waters. All methods share their arrangements, which scatter by about 6 kJ/mol a solute, so small differences between members may be chance. Against 553 binding constants that were measured, or follow from measured constants, ωB97M-V's values with 12 outer waters were 2.5 powers of ten off on average (50% of their mean size), with a mean error of +1.8. The other methods' average misses were: PBE0-D3(BJ) 3.3, r²SCAN-D4 2.9, CCSD(T) 2.5 (on 131). Between like-charged cases that differ only in the ion or the ligand, the 2741 changes were off by 67% of their measured mean size, and 92% of the 1754 of a power of ten or more had the right sign. Within one oxidation state, the 2708 changes were off by 67% of their measured mean size, and 92% of the 1736 of a power of ten or more had the right sign. The check of ωB97M-V, whose marks were 2 powers of ten, 50% and 85%, was missed."], "members": [{"member": "Cu", "note": "[Cu(H₂O)₄]⁺ + C₃H₄N₂ ⇌ [Cu(C₃H₄N₂)(H₂O)₂]⁺ + 2 H₂O. Its record lists a doubt.", "ωB97M-V": 5.1, "PBE0-D3(BJ)": 6.2, "r²SCAN-D4": 6.6, "CCSD(T)": 8.2}, {"member": "Ag", "note": "[Ag(H₂O)₄]⁺ + C₃H₄N₂ ⇌ [Ag(C₃H₄N₂)(H₂O)₂]⁺ + 2 H₂O. Its record lists a doubt.", "ωB97M-V": 1.7, "PBE0-D3(BJ)": 3.4, "r²SCAN-D4": 3.2}, {"member": "Au", "note": "[Au(H₂O)₂]⁺ + C₃H₄N₂ ⇌ [Au(C₃H₄N₂)(H₂O)]⁺ + H₂O.", "ωB97M-V": 9.4, "PBE0-D3(BJ)": 9.3, "r²SCAN-D4": 8.7, "CCSD(T)": 11.1}], "agreement": {"margin": 0.5, "all methods": {"on_each_member's_sign": {"agree": 3, "disagree": 0}, "on_each_pair's_order": {"agree": 3, "disagree": 0}}, "PBE0-D3(BJ) against ωB97M-V": {"on_each_member's_sign": {"agree": 3, "disagree": 0}, "on_each_pair's_order": {"agree": 3, "disagree": 0}, "mean_difference": 0.9, "mean_absolute_difference_as_percent_of_the_mean_size": 17.9, "mean_absolute_difference_in_changes_between_members_as_percent_of_their_mean_size": 23.4}, "r²SCAN-D4 against ωB97M-V": {"on_each_member's_sign": {"agree": 3, "disagree": 0}, "on_each_pair's_order": {"agree": 3, "disagree": 0}, "mean_difference": 0.767, "mean_absolute_difference_as_percent_of_the_mean_size": 22.8, "mean_absolute_difference_in_changes_between_members_as_percent_of_their_mean_size": 28.6}, "CCSD(T) against ωB97M-V": {"on_each_member's_sign": {"agree": 2, "disagree": 0}, "on_each_pair's_order": {"agree": 1, "disagree": 0}, "mean_difference": 2.4, "mean_absolute_difference_as_percent_of_the_mean_size": 33.1, "mean_absolute_difference_in_changes_between_members_as_percent_of_their_mean_size": 32.6}}}, {"quantity": "log₁₀ K of binding, with no outer waters", "methods_and_checks": ["Single points in def2-TZVPD and SMD water, with any CCSD(T) in a local approximation (DLPNO) and near its basis limit, on B3LYP-D4's structures and vibrations of the lowest forms that a learned potential proposed, at 25 °C. Each species' form was chosen by ωB97M-V, allowing for outer waters, and so needn't be its lowest without them, or in another method. Against 553 binding constants that were measured, or follow from measured constants, ωB97M-V's values with no outer waters were 9.3 powers of ten off on average (185% of their mean size), with a mean error of +9.3. The other methods' average misses were: PBE0-D3(BJ) 10.0, r²SCAN-D4 10.1, LC-ωPBE-D3(BJ) 10.4, CCSD(T) 9.1 (on 188). Between like-charged cases that differ only in the ion or the ligand, the 2741 changes were off by 121% of their measured mean size, and 93% of the 1754 of a power of ten or more had the right sign. Within one oxidation state, the 2708 changes were off by 120% of their measured mean size, and 93% of the 1736 of a power of ten or more had the right sign. The check of ωB97M-V, whose marks were 2 powers of ten, 50% and 85%, was missed."], "members": [{"member": "Cu", "note": "[Cu(H₂O)₄]⁺ + C₃H₄N₂ ⇌ [Cu(C₃H₄N₂)(H₂O)₂]⁺ + 2 H₂O. Its record lists a doubt.", "ωB97M-V": 7.1, "PBE0-D3(BJ)": 8.3, "r²SCAN-D4": 9.1, "LC-ωPBE-D3(BJ)": 9.2, "CCSD(T)": 10.2}, {"member": "Ag", "note": "[Ag(H₂O)₅]⁺ + C₃H₄N₂ ⇌ [Ag(C₃H₄N₂)(H₂O)₂]⁺ + 3 H₂O. Its record lists a doubt.", "ωB97M-V": 5.5, "PBE0-D3(BJ)": 7.2, "r²SCAN-D4": 6.2, "LC-ωPBE-D3(BJ)": 7.9, "CCSD(T)": 8.0}, {"member": "Au", "note": "[Au(H₂O)₂]⁺ + C₃H₄N₂ ⇌ [Au(C₃H₄N₂)(H₂O)]⁺ + H₂O.", "ωB97M-V": 13.2, "PBE0-D3(BJ)": 14.9, "r²SCAN-D4": 14.8, "LC-ωPBE-D3(BJ)": 14.7, "CCSD(T)": 14.9}], "agreement": {"margin": 0.5, "all methods": {"on_each_member's_sign": {"agree": 3, "disagree": 0}, "on_each_pair's_order": {"agree": 3, "disagree": 0}}, "PBE0-D3(BJ) against ωB97M-V": {"on_each_member's_sign": {"agree": 3, "disagree": 0}, "on_each_pair's_order": {"agree": 3, "disagree": 0}, "mean_difference": 1.53, "mean_absolute_difference_as_percent_of_the_mean_size": 17.8, "mean_absolute_difference_in_changes_between_members_as_percent_of_their_mean_size": 6.5}, "r²SCAN-D4 against ωB97M-V": {"on_each_member's_sign": {"agree": 3, "disagree": 0}, "on_each_pair's_order": {"agree": 3, "disagree": 0}, "mean_difference": 1.43, "mean_absolute_difference_as_percent_of_the_mean_size": 16.7, "mean_absolute_difference_in_changes_between_members_as_percent_of_their_mean_size": 16.9}, "LC-ωPBE-D3(BJ) against ωB97M-V": {"on_each_member's_sign": {"agree": 3, "disagree": 0}, "on_each_pair's_order": {"agree": 3, "disagree": 0}, "mean_difference": 2.0, "mean_absolute_difference_as_percent_of_the_mean_size": 23.3, "mean_absolute_difference_in_changes_between_members_as_percent_of_their_mean_size": 11.7}, "CCSD(T) against ωB97M-V": {"on_each_member's_sign": {"agree": 3, "disagree": 0}, "on_each_pair's_order": {"agree": 3, "disagree": 0}, "mean_difference": 2.43, "mean_absolute_difference_as_percent_of_the_mean_size": 28.3, "mean_absolute_difference_in_changes_between_members_as_percent_of_their_mean_size": 18.2}}}, {"quantity": "the product's shortest bond from the centre to that ligand, in Å", "methods_and_checks": ["B3LYP-D4 in C-PCM water, with no outer waters. Each species' form was chosen by ωB97M-V, allowing for outer waters, and so needn't be its lowest without them, or in another method."], "members": [{"member": "Cu", "note": "In [Cu(C₃H₄N₂)(H₂O)₂]⁺.", "B3LYP-D4": 1.906}, {"member": "Ag", "note": "In [Ag(C₃H₄N₂)(H₂O)₂]⁺.", "B3LYP-D4": 2.122}, {"member": "Au", "note": "In [Au(C₃H₄N₂)(H₂O)]⁺.", "B3LYP-D4": 2.007}]}]}